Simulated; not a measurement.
{"formula": "NdB6", "space_group": "Pm-3m", "property": "relaxed structure and ground state", "method": {"name": "vdW-DF3-opt2", "program": "VASP 6.6.1", "in_general": "The crystal is relaxed with density functional theory in VASP, a plane-wave PAW code, using vdW-DF3-opt2, a nonlocal van der Waals functional, with spin. DFT starts from a learned potential's guess (PET-MAD or PET-OMat) where that lies near the starting structure, and from the starting structure too where the guess goes far. A few collinear magnetic orders are tried wherever a moment survives, and the relaxation keeps the starting symmetry unless such an order lowers it. All this is at 0 K, for perfectly ordered crystals, without zero-point energy, spin–orbit coupling or a Hubbard U. VASP gives the energies, forces and stresses, and our own optimiser moves the atoms and the cell, with the stress corrected for the finite cutoff.", "caveats": ["Holding 4f in the core can leave false steps in formation energy against La and Lu, which keep it in the valence. We haven't measured them in vdW-DF3-opt2. A frozen 4f shell overstates the lanthanides' contraction. In our r²SCAN tests against measured cells, insulators' volumes were typically 2% too large with Pr or Nd and 1 to 2% too small with Dy to Tm, against 0.5% too large with Y, La or Lu.", "Our PAW files hold the 4f electrons of Nd in the core, as those of a trivalent ion, so its 4f moments and levels are left out unless a method treats that shell by name."]}, "notes": ["Nd is calculated as trivalent, with its 4f electrons held in the core, so their moment and levels are left out.", "Holding 4f in the core can leave false steps in formation energy against La and Lu, which keep it in the valence. We haven't measured them in vdW-DF3-opt2. A frozen 4f shell overstates the lanthanides' contraction. In our r²SCAN tests against measured cells, insulators' volumes were typically 2% too large with Pr or Nd and 1 to 2% too small with Dy to Tm, against 0.5% too large with Y, La or Lu."], "structure": {"cell": {"a": 4.118}, "sites": [["Nd", "1a", 0, 0, 0], ["B", "6f", 0.1993, 0.5, 0.5]], "relaxed_in": "vdW-DF3-opt2", "starting_structure": "a measured one from the Crystallography Open Database", "before_relaxation": {"space_group": "Pm-3m", "cell": {"a": 4.128}, "sites": [["Nd", "1a", 0, 0, 0], ["B", "6f", 0.207, 0.5, 0.5]]}}, "values": {"volume_Å3_per_atom": 9.98, "density_g_per_cm3": 4.97, "formation_energy_eV_per_atom": -0.486, "band_gap_eV": 0.0, "magnetic_order_without_4f_moments": "none"}, "measured": ["Measured at an unlisted temperature: a = 4.128 Å (Blum and Bertaut, Acta Crystallographica 7, 81, 1954; COD 2311004). The relaxed volume is 0.7% smaller. In the measured cell, the relaxed fractional coordinates put every atom within 0.04 Å of its measured place."], "notes_on_the_results": {"notes": ["Relaxed NdB₆: space group Pm-3m, 7 atoms in the primitive cell, 9.98 Å³ per atom, 4.97 g/cm³", "Neighbours: Nd has 24 B at 3.03 Å. B has 5 B (1 at 1.64 and 4 at 1.75 Å) and 4 Nd at 3.03 Å.", "Formation energy: −0.486 eV per atom, from double hcp Nd (space group P6_3/mmc) and α-rhombohedral B (space group R-3m).", "Magnetism: no moments survive from a start with parallel spins. Nd's 4f moment is left out, since its 4f electrons are held in the core.", "Band gap (vdW-DF3-opt2): none, so it is a metal. The density of states at the Fermi level, averaged over about 0.1 eV, is 0.11 per eV per atom."]}, "run_times": {"this_calculation": ["VASP, vdW-DF3-opt2 single point, 2 runs (7 atoms): 12 s (5×5×5 k-mesh, spin-polarised, light settings) and 34 s (686 k-points) on 16 vCPUs (AMD EPYC).", "The learned potential PET-OMat, finite-difference Hessian to precondition DFT's relaxation (7 atoms): 13 s on 4 vCPUs (AMD EPYC).", "VASP, vdW-DF3-opt2 relaxation (7 atoms, 7×7×7 k-mesh, 3 steps): 31 s on 16 vCPUs (AMD EPYC).", "VASP, vdW-DF3-opt2 single point with band energies (7 atoms, 686 k-points, bands at 78 k-points): 34 s on 16 vCPUs (AMD EPYC).", "Together these used 30 vCPU-minutes."]}}